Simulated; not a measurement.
{"formula": "YTa3O9", "space_group": "P1", "property": "refractive index and optical absorption", "method": {"name": "r²SCAN by independent particles, moved to HSE06's gap, without excitons, local fields, phonons or spin–orbit coupling", "program": "dft", "known_error": "In our tests on 54 crystals with direct gaps over 1.2 eV, it missed the refractive index measured below the gap by 3% on average, while Abbe numbers were about a quarter too high, and absorption near the edge was often only half the measured."}, "notes": ["The onsets share the error of HSE06's gap. In our tests on 35 oxides of early transition metals to which it gave over 4 eV, HSE06's gap was always wider than the measured one, mostly an edge of absorption, by 1.0 eV on average.", "The remaining notes are on the crystal's structure and ground state.", "In a wide-gap oxide of Ti, V, Nb, Ta, Mo or W, the gap in r²SCAN is typically 0 to 15% below the measured edge of absorption, by our tests."], "caution": "Some of these results are doubtful; see the notes after them.", "structure": {"cell": {"a": 5.415, "b": 8.756, "c": 8.772, "alpha": 66.19, "beta": 72.02, "gamma": 71.57}, "sites": [["Y", "1a", 0, 0, 0], ["Y", "1a", 0.3421, 0.3256, 1.0008], ["Ta", "1a", 0.1089, 0.5557, 0.2487], ["Ta", "1a", 0.2785, 0.724, 0.7469], ["Ta", "1a", 0.4322, 0.8736, 0.2598], ["Ta", "1a", 0.5997, 0.0456, 0.7484], ["Ta", "1a", 0.7727, 0.2153, 0.2638], ["Ta", "1a", 0.9429, 0.3948, 0.7307], ["O", "1a", 0.1332, 0.5353, 0.7431], ["O", "1a", 0.0673, 0.0091, 0.2598], ["O", "1a", 0.1786, 0.6123, 0.9994], ["O", "1a", 0.238, 0.189, 0.739], ["O", "1a", 0.3239, 0.6844, 0.2572], ["O", "1a", 0.3759, 0.8032, 0.5004], ["O", "1a", 0.4893, 0.8535, 0.7583], ["O", "1a", 0.4542, 0.3811, 0.2174], ["O", "1a", 0.4352, 0.9721, 1.0018], ["O", "1a", 0.5906, 0.522, 0.7896], ["O", "1a", 0.5868, 0.0818, 0.1895], ["O", "1a", 0.6915, 0.1351, 0.5046], ["O", "1a", 0.7127, 0.206, 0.8135], ["O", "1a", 0.8184, 0.7601, 0.2082], ["O", "1a", 0.9471, 0.2728, 0.9987], ["O", "1a", 0.9603, 0.9005, 0.7839], ["O", "1a", 0.9826, 0.361, 0.2417], ["O", "1a", 0.9738, 0.469, 0.4933]], "relaxed_in": "r²SCAN", "starting_structure": "a calculated one from the Materials Project"}, "values": {"refractive_index_at_long_wavelengths": 2.07, "electronic_permittivity": 4.28, "refractive_index_at_589_nm": 2.12, "refractive_index_at_589_nm_by_polarisation": {"at 46° from b": 2.11, "at 22° from a": 2.12, "at 17° from c": 2.13}, "birefringence_at_long_wavelengths": 0.015, "birefringence_at_589_nm": 0.017, "abbe_number": 29, "onset_of_direct_absorption_at_1_per_μm_eV": 4.77, "onset_above_band_gap_eV": 0.24, "onset_of_direct_absorption_at_10_per_μm_eV": 5.09, "direct_absorption_at_589_nm_per_μm": 0, "efficiency_of_an_ideal_solar_cell_0.5_μm_thick_by_direct_absorption_percent": 0.0}, "ground_state": {"method": "r²SCAN", "program": "dft", "energy_above_hull_meV_per_atom": 46, "magnetic_order": "none"}, "notes_on_the_results": {"notes": ["Every transition is moved up by 1.04 eV, which makes the least direct gap 4.54 eV, as in HSE06. That is also its band gap.", "The transition across r²SCAN's least direct gap, at Γ, is weak: its Kane energy 2|p|²/m is 0.07 eV, as a mean over polarisations. The first transition at that point whose mean Kane energy is 1 eV or more lies 0.61 eV higher.", "Some polarisation reaches 1 per μm at 4.66 eV, and at 4.83 eV all of them do, a spread of 0.17 eV. The first polarisation lies at 43° from a and the last at 9° from b, 77° apart.", "Up to 12 eV, the mean ε₂, smoothed by 0.1 eV, has peaks of 6.3 at 7.2 eV and 4.1 at 10.5 eV.", "Spin–orbit coupling, which is left out, narrows the least direct gap by 0.07 eV, and may move the onsets by as much.", "The remaining notes are on the crystal's structure and ground state.", "The crystal's relaxation moved far from the starting structure.", "Another structure of this formula, one from the Materials Project in space group P2_1/m, lies 45 meV per atom below the crystal."]}, "run_times": {"this_property": ["HSE06 single point with band energies (26 atoms, 18 k-points, bands at 8 k-points): 46 s on 16 vCPUs (AMD EPYC).", "r²SCAN single point with independent-particle optics (26 atoms, 60 k-points, 221 bands, k·p interpolation between the k-points): 84 s on 16 vCPUs (AMD EPYC).", "r²SCAN single point with independent-particle optics (26 atoms, 60 k-points, 1 k-point for the optics, 81 empty bands): 36 s on 16 vCPUs (AMD EPYC).", "Together these used 44 vCPU-minutes."]}}